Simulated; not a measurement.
{"series": "Loss of PF3 from M(PF3)2 as a neutral molecule, in the gas", "what_changes": "the central atom, M", "about": "These values are gathered from the members' own records, and the series may have further members that aren't given here. A pair of members is compared in the methods that have both. The methods disagree on it if two put it in opposite orders, each by more than any stated margin, and it's otherwise too close to tell if one is within that margin. Signs are counted likewise. A percentage is null where the mean size is within the margin. Agreement between methods doesn't show that they're right.", "quantities": [{"quantity": "the reaction's enthalpy at 298 K, in kJ/mol", "methods_and_checks": ["Single points, in Gaussian bases, on PBE0-D3(BJ) structures, with shared vibrational and spin–orbit terms. CCSD(T) is in a triple-zeta basis, with MP2's correction to quadruple zeta. A member may never have been made. The check that follows covers only the members that are marked as within it. On 25 measured binding enthalpies of neutral ligands (mostly CO on transition metals, and amines and ethers on group 13), ωB97M-V is off by a mean of 13 kJ/mol (12%), and misses the marks that were set beforehand."], "members": [{"member": "Ni(PF3)2", "note": "It's within the check.", "ωB97M-V": 146.0, "PBE0-D3(BJ)": 160.6, "r²SCAN-D4": 185.2, "ωB97M(2)": 178.0, "CCSD(T)": 152.9}, {"member": "Pd(PF3)2", "ωB97M-V": 111.1, "PBE0-D3(BJ)": 127.0, "r²SCAN-D4": 139.7, "ωB97M(2)": 126.4, "CCSD(T)": 122.4}, {"member": "Pt(PF3)2", "ωB97M-V": 173.6, "PBE0-D3(BJ)": 188.2, "r²SCAN-D4": 194.4, "ωB97M(2)": 183.4, "CCSD(T)": 172.4}], "agreement": {"margin": 4.0, "all methods": {"on_each_member's_sign": {"agree": 3, "disagree": 0}, "on_each_pair's_order": {"agree": 3, "disagree": 0}}, "PBE0-D3(BJ) against ωB97M-V": {"on_each_member's_sign": {"agree": 3, "disagree": 0}, "on_each_pair's_order": {"agree": 3, "disagree": 0}, "mean_difference": 15.0, "mean_absolute_difference_as_percent_of_the_mean_size": 10.5, "mean_absolute_difference_in_changes_between_members_as_percent_of_their_mean_size": 2.1}, "r²SCAN-D4 against ωB97M-V": {"on_each_member's_sign": {"agree": 3, "disagree": 0}, "on_each_pair's_order": {"agree": 3, "disagree": 0}, "mean_difference": 29.5, "mean_absolute_difference_as_percent_of_the_mean_size": 20.6, "mean_absolute_difference_in_changes_between_members_as_percent_of_their_mean_size": 29.4}, "ωB97M(2) against ωB97M-V": {"on_each_member's_sign": {"agree": 3, "disagree": 0}, "on_each_pair's_order": {"agree": 3, "disagree": 0}, "mean_difference": 19.0, "mean_absolute_difference_as_percent_of_the_mean_size": 13.3, "mean_absolute_difference_in_changes_between_members_as_percent_of_their_mean_size": 35.5}, "CCSD(T) against ωB97M-V": {"on_each_member's_sign": {"agree": 3, "disagree": 0}, "on_each_pair's_order": {"agree": 3, "disagree": 0}, "mean_difference": 5.67, "mean_absolute_difference_as_percent_of_the_mean_size": 4.5, "mean_absolute_difference_in_changes_between_members_as_percent_of_their_mean_size": 20.0}}}, {"quantity": "the length of the bond that breaks, in Å", "methods_and_checks": ["Relaxed in PBE0-D3(BJ), in the DFT code. On 33 measured gas-phase bond lengths, PBE0-D3(BJ) is off by a mean of 0.009 Å (0.5%), and passes the marks that were set beforehand."], "members": [{"member": "Ni(PF3)2", "PBE0-D3(BJ)": 2.036}, {"member": "Pd(PF3)2", "PBE0-D3(BJ)": 2.209}, {"member": "Pt(PF3)2", "PBE0-D3(BJ)": 2.175}]}]}